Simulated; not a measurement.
{"formula": "Na3PdH4", "space_group": "Pmn2_1", "property": "electric field gradients and quadrupole couplings", "method": {"name": "r²SCAN", "program": "our DFT code", "known_error": "In our tests on 74 crystals, 83 quadrupole couplings of various elements lay typically 10% from the measured ones, and within 25% four times in five, though small ones can be far off."}, "notes": ["The gradients are for atoms at rest. Vzz is the tensor's principal value of largest size. A coupling is the size of eQVzz/h, for the isotope's tabulated quadrupole moment Q (Stone, IAEA, INDC(NDS)-0833, 2021). A site's number counts its element's sites in the structure's order.", "The gradient at Pd is what is left of large parts that cancel. In our repeats of gradients over 0.3 × 10²¹ V/m² that passed our other checks, our DFT code's and VASP's sizes differed by over a quarter at 3 of 36 sites of Pd and 12 of 55 of Pt.", "Our tests had no ²H."], "caution": "Some of these results are doubtful; see the notes after them.", "values": {"sites": {"Na1": {"Vzz_1e21_V_per_m2": -0.41, "asymmetry": 0.12, "Vzz_axis": "along c (towards a neighbouring H)", "isotope": "23Na", "quadrupole_coupling_size_MHz": 1.03, "highest_NQR_line_MHz": 0.514}, "Na2": {"Vzz_1e21_V_per_m2": -0.56, "asymmetry": 0.96, "Vzz_axis": "at 42° to the line to its nearest atom, an H", "isotope": "23Na", "quadrupole_coupling_size_MHz": 1.4, "highest_NQR_line_MHz": 0.798}, "Pd": {"Vzz_1e21_V_per_m2": 8.6, "asymmetry": 0.1, "isotope": "105Pd", "quadrupole_coupling_size_MHz": 137, "highest_NQR_line_MHz": 41.1}, "H1": {"Vzz_1e21_V_per_m2": 0.81, "asymmetry": 0.01, "isotope": "2H", "quadrupole_coupling_size_MHz": 0.056, "highest_NQR_line_MHz": 0.042}, "H2": {"Vzz_1e21_V_per_m2": 0.92, "asymmetry": 0.16, "isotope": "2H", "quadrupole_coupling_size_MHz": 0.064, "highest_NQR_line_MHz": 0.05}, "H3": {"Vzz_1e21_V_per_m2": 0.93, "asymmetry": 0.1, "isotope": "2H", "quadrupole_coupling_size_MHz": 0.064, "highest_NQR_line_MHz": 0.049}}}, "structure": {"cell": {"a": 7.801, "b": 5.575, "c": 4.81}, "sites": [["Na", "2a", 0, 0.1451, 0], ["Na", "4b", 0.2489, 0.6937, 0.0088], ["Pd", "2a", 0, 0.7739, 0.533], ["H", "2a", 0, 0.0735, 0.479], ["H", "2a", 0, 0.518, 0.71], ["H", "4b", 0.2134, 0.7549, 0.499]], "relaxed_in": "r²SCAN", "starting_structure": "a calculated one from the Alexandria database"}, "ground_state": {"method": "r²SCAN", "program": "our DFT code", "energy_above_hull_meV_per_atom": 63, "magnetic_order": "none"}, "notes_on_the_results": {"notes": ["At Pd, H1, H2 and H3, a coarser mesh of k-points may change the gradient by up to a quarter, or by 0.04 × 10²¹ V/m² where it is small.", "Where the asymmetry is near 1, Vzz's sign and axis say little."]}, "run_times": {"this_property": ["Our DFT code, r²SCAN single point with electric field gradients, 2 runs (16 atoms): 5 s (420 k-points) and 9 s (864 k-points) on 16 vCPUs (AMD EPYC)."]}}